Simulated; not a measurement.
{"formula": "ZnMo2O7", "space_group": "P2_1", "property": "point defect", "of": {"defect": "interstitial Mo"}, "method": {"name": "r²SCAN supercell at one k-point, searched from several starting structures in PBEsol, corrected for its size, and set against HSE06's band edges", "program": "VASP 6.6.1, with our DFT code for the band edges and the permittivity, and pydefect 0.10.1 for the correction"}, "notes": ["Charges from +4 to 0 were calculated, in a supercell of 60 atoms whose images lie 9.8 Å apart. There, at one mean-value k-point, away from Γ, VASP relaxed nine defect structures with PBEsol, and then, with r²SCAN, the best at each charge that the defect held. A relaxation stops, often at its first step in the second functional, once it is predicted to gain under 4 meV more in the first or 8 meV in the second, and that gain is counted. One that runs out of steps may have up to 50 meV left. The size correction (after Kumagai and Oba) uses a static permittivity of 6.3 to 8.3 by axis.", "Each charge's spin was chosen at a k-point that splits degenerate levels, and in PBEsol unless another came close there, so a higher one may be the true one. Only its likeliest places were calculated, so a lower one may have been missed. Only the nearest neighbours are listed, so longer bonds may be left out.", "The remaining notes are on the crystal's structure and ground state.", "In a wide-gap oxide of Ti, V, Nb, Ta, Mo or W, the gap in r²SCAN is typically 0 to 15% below the measured edge of absorption, by our tests."], "caution": "Some of these results are doubtful; see the notes after them.", "values": {"stable_charges": null, "transition_levels": null, "formation_energy_with_fermi_level_at_valence_band_top_eV": null, "formation_energy_with_fermi_level_in_mid_gap_eV": null}, "structure": {"cell": {"a": 5.303, "b": 8.843, "c": 7.757, "beta": 84.76}, "sites": [["Zn", "2a", 0.148, 0, 0.3988], ["Mo", "2a", 0.3249, 0.4749, 0.8893], ["Mo", "2a", 0.3853, 0.6155, 0.3385], ["O", "2a", 0.0248, 0.5058, 0.8195], ["O", "2a", 0.1965, 0.4894, 0.4658], ["O", "2a", 0.2543, 0.7882, 0.409], ["O", "2a", 0.3099, 0.0889, 0.5983], ["O", "2a", 0.4023, 0.2853, 0.8654], ["O", "2a", 0.3266, 0.5333, 0.1191], ["O", "2a", 0.4558, 0.0772, 0.244]], "relaxed_in": "r²SCAN", "starting_structure": "a calculated one from the Alexandria database"}, "ground_state": {"method": "r²SCAN", "program": "our DFT code", "energy_above_hull_meV_per_atom": 52, "magnetic_order": "none"}, "notes_on_the_results": {"notes": ["The band edges are HSE06's, by our DFT code, 4.9 eV apart. Aligned by the mean electrostatic potential, HSE06's valence-band top lies 0.84 eV below r²SCAN's, and its conduction-band bottom 0.35 eV above r²SCAN's, whose gap is 3.66 eV with the supercell's settings. Unless it is said below, a deep level stays put while those edges move, so its depth changes by that edge's shift.", "The defect's levels aren't settled, since at a charge of +4 and 0 the whole cell rearranged.", "The study goes on without counting those runs of the defect, so none of the numbers below is settled. That leaves no calculated state at a charge of +4 and 0, though one there may be stable. It may lie far lower, so any formation energy below may be far too high, and any charge beyond those that were calculated is a guess. The perfect crystal itself may gain by the distortion that one of the defect's states sets off. As the Fermi level rises through the gap, the defect's charge goes from +3 to +2, then +1, then 0. (+3/+2) lies 2.14 eV above the valence-band top and 2.71 eV below the conduction-band bottom. (+2/+1) lies 2.80 eV above the valence-band top and 2.05 eV below the conduction-band bottom. (+1/0) isn't settled: at a charge of 0, a state that holds its electron may be missing. It isn't known whether the defect can turn negative.", "At a charge of +3, with one unpaired electron and 71% of the atoms' spin on one Mo, it has 5 O at 1.90 to 2.29 Å, and 2 O atoms have moved 2.6 to 2.8 Å towards it. At a charge of +2, it has 5 O at 1.91 to 2.14 Å, and 2 O atoms have moved 2.6 to 2.7 Å towards it. At a charge of +1, with one unpaired electron and 69% of the atoms' spin on one Mo, it has 5 O at 1.93 to 2.15 Å, and 2 O atoms have moved 2.4 to 2.5 Å towards it.", "Formation energy, not settled: 5.79 eV with the Fermi level in mid-gap (−1.21 eV at the valence-band top and 8.34 eV or less at the conduction-band bottom), under the conditions of growth that favour the defect most, with a chemical potential, counted from the element at 0 K, of −4.62 eV for Mo, in equilibrium with solid MoO₃ from the Materials Project and solid Mo₉O₂₆ from the Materials Project. Under the conditions that favour it least, it costs 0.36 eV more. Where the energy is below zero, the defect would form until it had moved the Fermi level. These energies put the crystal 52 meV per atom above its competing phases of other formulas, so it is taken as level with them, which narrows the chemical potentials' range or fixes them.", "At a charge of +3 the defect can capture an electron from the conduction-band bottom, which frees 2.71 eV. Its luminescence isn't settled, since its levels aren't, so these numbers are only for information. The atoms then move, by 5.7 amu^½ Å in mass-weighted distance, and give 0.71 eV to phonons, so the emission peaks at 2.00 eV. Of that relaxation, 0.19 eV is the correction for the cell's size, mostly for the ions' polarisation beyond it. The motion and its forces are only those within the cell. By the forces that set off that motion, the phonons' mean energy is 52 meV, and so the Huang–Rhys factor is 14. That makes the band 0.45 eV wide at half its height in the cold, and 0.52 eV at 300 K. The two states' parabolas cross 1.4 eV up, which is the classical barrier to capture without light. Any error in HSE06's gap passes into these energies.", "At a charge of +4, +2 and 0 at least one starting structure didn't settle, or rearranged the whole cell, and is left out. Where Mo has a partly filled d or f shell, its levels are less sure, since r²SCAN misplaces such a shell.", "These further numbers aren't settled. States at a charge of +4 and 0 aren't counted, since the whole cell rearranged. If they are counted, then by r²SCAN's own states, at +4, +3, +2, +1 and 0, (+4/+2) lies 2.40 eV below the conduction-band bottom, and (+1/0) lies 1.04 eV below the conduction-band bottom. The formation energy in mid-gap is then 5.73 eV, under the conditions of growth that favour the defect most.", "The remaining notes are on the crystal's structure and ground state.", "The crystal's relaxation moved far from the starting structure."], "on_the_method": {"known_error": "This sort of defect wasn't checked systematically, but donors' levels deeper than 0.1 eV were 0.4 eV from measured ones on average, and anion vacancies' 0.6 eV; formation energies were 0.5 eV off for Schottky and Frenkel pairs, nearly all in halides, and a like calculation of neutral oxygen vacancies was 0.8 eV off."}}, "run_times": {"this_property": ["Our DFT code, r²SCAN single point (20 atoms, 36 k-points): 18 s on 4 vCPUs (AMD EPYC).", "Our DFT code, HSE06 single point with band energies (20 atoms, 20 k-points, bands at 4 k-points): 2.8 min on 16 vCPUs (Intel Xeon).", "Our DFT code, r²SCAN single point with band energies (20 atoms, 60 k-points, bands at 4 k-points): 26 s on 4 vCPUs (AMD EPYC).", "Our DFT code, r²SCAN DFPT Γ-point phonons, permittivity and Born charges with their ground state (20 atoms, 36 k-points, further k-points of its own for the field's response): 78 s on 16 vCPUs (AMD EPYC).", "pydefect, finite-size charge corrections, 16 runs: 2 to 3 s each on 4 vCPUs, summing to 35 s.", "Its runs, timed or not, include those on the perfect crystal, and any on an element, but not those behind its hull of competing phases."]}}